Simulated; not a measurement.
{"formula": "Fe6Ga5", "space_group": "C2/m", "property": "pair of antisites", "of": {"defect": "Fe and Ga on each other's sites", "charge": 0}, "method": {"name": "r²SCAN supercell, relaxed in a fixed cell", "program": "dft", "known_error": "It wasn't checked against measurement; in seven tests a larger cell changed it by up to 0.34 eV, and may change it by more where the two atoms aren't neighbours or leave their sites."}, "notes": ["Two nearby atoms of unlike elements, from among Fe and Ga, were exchanged in a ferromagnetic supercell of 88 atoms that repeats every 10.7 Å, and all atoms were relaxed in the fixed cell.", "An element's sites are numbered in the order in which the structure lists them.", "The remaining notes are on the crystal's structure and ground state.", "r²SCAN puts the magnetic metals Cr, Fe and Co too low in energy beside many of their compounds, so one that has been made can seem unstable, most of all where that element is among its competing phases.", "r²SCAN can give a metal moments that are too large, or that the real one lacks, and can choose the wrong order."], "values": {"energy_to_exchange_two_nearby_atoms_eV": 0.51}, "structure": {"cell": {"a": 10.052, "b": 7.88, "c": 7.648, "beta": 107.08}, "sites": [["Fe", "4e", 0.25, 0.25, 0], ["Fe", "4g", 0, 0.207, 0], ["Fe", "4i", 0.1082, 0, 0.8112], ["Fe", "4i", 0.3678, 0, 0.4944], ["Fe", "8j", 0.2236, 0.2753, 0.3298], ["Ga", "4i", 0.1183, 0, 0.4726], ["Ga", "4i", 0.1878, 0, 0.1613], ["Ga", "4i", 0.3745, 0, 0.9055], ["Ga", "8j", 0.0387, 0.3026, 0.7049]], "relaxed_in": "r²SCAN", "starting_structure": "a calculated one from the Materials Project"}, "ground_state": {"method": "r²SCAN", "program": "dft", "energy_above_hull_meV_per_atom": 11, "magnetic_order": "ferromagnetic"}, "notes_on_the_results": {"notes": ["The cheapest pair is Fe5–Ga1 (2.56 Å), whose exchange takes 0.51 eV.", "The mean distance to the atoms that were nearest to each site goes from 2.59 to 2.67 Å with Ga on Fe5's site (5 Fe and 5 Ga, which end at 2.52 to 3.01 Å) and from 2.58 to 2.55 Å with Fe on Ga1's site (4 Fe and 3 Ga, which end at 2.39 to 2.69 Å).", "The exchanged atoms' moments: Fe +2.8 μB, against +2.7 on its own site. Each is counted in a sphere whose size follows the atom's shortest bond, so part of a change can come from that. It changes the crystal's net moment by −0.26 μB.", "A learned potential (PET-OMat) gave DFT its first guesses, and found no other low minimum by pushing the atoms around this pair, leaving aside any in which it goes back. Also relaxed: Fe5–Ga1 (2.77 Å), 0.09 eV higher; Fe5–Ga2 (2.49 Å), 0.15 eV higher; Fe4–Ga1 (2.47 Å), 0.20 eV higher; Fe1–Ga1 (4.64 Å), 0.23 eV higher; Fe1–Ga1 (4.77 Å), 0.23 eV higher; Fe5–Ga3 (2.51 Å), 0.27 eV higher; Fe1–Ga3 (2.55 Å), 0.27 eV higher; Fe1–Ga1 (4.33 Å), 0.29 eV higher; Fe2–Ga2 (2.53 Å), 0.30 eV higher; Fe3–Ga1 (2.62 Å), 0.32 eV higher; Fe1–Ga2 (2.50 Å), 0.36 eV higher; Fe5–Ga4 (2.55 Å), 0.40 eV higher; and 13 more. Part of that comparison is only on the relaxation's coarser k-points."]}, "run_times": {"this_property": ["The learned potential PET-OMat, relaxations of a supercell with an antisite pair (88 atoms, 26 defect positions): 75 s on 16 vCPUs (AMD EPYC).", "r²SCAN relaxation in a fixed cell, 27 runs (88 atoms, 18 k-points, spin-polarised): from 4.7 min (4 steps) to 15 min (8 steps) on 16 vCPUs (AMD EPYC), summing to 3.4 h.", "r²SCAN single point, 28 runs (spin-polarised): from 19 s (22 atoms, 72 k-points) to 12 min (88 atoms, 18 k-points) on 16 vCPUs (AMD EPYC), summing to 2.8 h.", "r²SCAN single point, 3 runs (88 atoms, 147 k-points, spin-polarised): 14 to 21 min each on 32 vCPUs (AMD EPYC), summing to 53 min.", "Together these used 127 vCPU-hours.", "Its runs, timed or not, include those on the perfect crystal."]}}